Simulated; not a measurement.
{"formula": "KPaTe2", "space_group": "R-3m", "property": "Bader charges", "method": {"name": "r²SCAN+rVV10, with Bader's analysis of the density", "program": "our DFT code", "known_error": "In our tests on over 100 crystals, our DFT code's and VASP's mean charges of an element differed by 0.01 e in the median, and by about 0.3 e at most, in perchlorates, where our DFT code's match a calculation with all the electrons."}, "notes": ["A Bader charge is not an oxidation state: in a salt it's usually smaller, and in an alloy it also counts how the atoms share the space.", "Our own script averages the atoms' charges, and gives any maximum of the density on a bond between two like atoms of a non-metal or metalloid to those atoms.", "Electrons between the atoms, as in an electride, count as an atom's unless the density has a maximum there.", "The values leave out spin–orbit coupling.", "The remaining notes are on the crystal's structure and ground state.", "Few compounds of Pa have been made, so a missing competing phase is likelier than usual.", "A partly filled 5f shell has several states in r²SCAN, and a calculation can end in one that is up to 0.1 eV per atom above the lowest, with another gap and another ranking of the magnetic orders. In our tests, r²SCAN's volumes for metals with moments on uranium, plutonium or americium ran from 6% too small to 15% too large.", "The ground state's moments on protactinium are the spins alone, without the orbital moments that spin–orbit coupling brings. The real moments on protactinium, and their order, may be quite different, and in many such metals they vanish.", "DFT can miss strong correlation in the 5f bands of protactinium, so the real states at the Fermi level may be quite different.", "r²SCAN+rVV10 can give a metal moments that are too large, or that the real one lacks, and can choose the wrong order."], "caution": "The crystal's structure or ground state is in some doubt; see the notes after the results.", "structure": {"cell": {"a": 4.411, "c": 25.078}, "sites": [["K", "3a", 0, 0, 0], ["Pa", "3b", 0, 0, 0.5], ["Te", "6c", 0, 0, 0.2402]], "relaxed_in": "r²SCAN+rVV10", "starting_structure": "a calculated one from the Open Quantum Materials Database"}, "values": {"mean_charges_e": {"K": 0.78, "Pa": 1.72, "Te": -1.25}, "mean_basin_volumes_Å3": {"K": 21.9, "Pa": 24.9, "Te": 47.0}}, "ground_state": {"method": "r²SCAN+rVV10", "program": "our DFT code", "energy_above_hull_meV_per_atom": 17, "magnetic_order": "antiferromagnetic", "kind_of_order_is_decided_in_this_method": false}, "notes_on_the_results": {"notes": ["The remaining notes are on the crystal's structure and ground state.", "The magnetic order is undecided, since the lowest states are too close to rank with confidence.", "A distortion to a lower symmetry strains the crystal by up to 2.2%, which is averaged out in the structure that is given.", "Spin–orbit coupling takes the ground state's density of states at the Fermi level from 0.39 to 0.49 per eV per atom."]}, "run_times": {"this_property": ["Our DFT code, r²SCAN+rVV10 single point with Bader charges (8 atoms, 363 k-points, spin-polarised): 64 s on 16 vCPUs (Intel Xeon)."]}}